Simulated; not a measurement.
{"formula": "AcRe2O8Br", "space_group": "C2/m", "property": "spin–orbit splittings at the band edges", "method": {"name": "r²SCAN with spin–orbit coupling", "program": "dft", "known_error": "In our tests on 11 semiconductors with no atom heavier than tellurium, r²SCAN's split-off energies were typically 5% under the measured ones (in Carrier and Wei, arXiv:cond-mat/0403409), while its gaps are usually too narrow, and its spin splittings have had only one test against measurement (Sakano et al., arXiv:1205.3005)."}, "notes": ["The bands, and so the gap, were made self-consistent with spin–orbit coupling, with no atom moved.", "The crystal has an inversion, which with time reversal keeps every level twofold, so no band's spins are split.", "Coordinates of k are in the reciprocal axes of the conventional cell.", "The remaining notes are on the crystal's structure and ground state.", "The gap in r²SCAN is typically 20 to 30% too narrow, by our tests.", "With spin–orbit coupling a gap in r²SCAN is usually too narrow, so it needn't be nearer the real one than the gap without."], "values": {"r²SCAN_gap_without_the_coupling_eV": 3.09, "r²SCAN_gap_with_the_coupling_eV": 2.89, "valence_top_at": "near k = (1, 0.29, 0)", "conduction_bottom_at": "Γ", "valence_spin_splitting_meV": 0, "valence_spin_splitting_coefficient_α_eV_Å": 0, "conduction_spin_splitting_meV": 0, "conduction_spin_splitting_coefficient_α_eV_Å": 0}, "structure": {"cell": {"a": 12.354, "b": 7.078, "c": 6.16, "beta": 94.33}, "sites": [["Ac", "2a", 0, 0, 0], ["Re", "4i", 0.3244, 0, 0.7763], ["O", "4i", 0.1997, 0, 0.8882], ["O", "4i", 0.3051, 0, 0.4999], ["O", "8j", 0.1029, 0.3003, 0.1383], ["Br", "2c", 0, 0, 0.5]], "relaxed_in": "r²SCAN", "starting_structure": "a calculated one from the Alexandria database"}, "ground_state": {"method": "r²SCAN", "program": "dft", "energy_above_hull_meV_per_atom": 20, "magnetic_order": "none"}, "notes_on_the_results": {"notes": ["Without the coupling, neither edge is a threefold level that lies clear of the other bands, so no split-off energy is given."]}, "run_times": {"this_property": ["r²SCAN+SOC single point with band energies (12 atoms, 48 k-points, with a search for the band edges over many further k-points): 2.9 min on 16 vCPUs (AMD EPYC)."]}}